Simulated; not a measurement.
{"formula": "Sr4SnS5", "space_group": "I4", "property": "Mössbauer parameters", "of": {"nucleus": "119Sn"}, "method": {"name": "r²SCAN+rVV10", "program": "dft", "known_error": "In our tests its isomer shifts missed 27 measured ones by 0.12 mm/s on average, and its splittings were typically a quarter off, and too large for tin(II)."}, "notes": ["The parameters are for atoms at rest. Velocities are for the γ ray of 23.87 keV. The splitting has the sign of eQVzz, for the excited level's tabulated quadrupole moment Q of −132 mb (Stone, IAEA, INDC(NDS)-0833, 2021).", "The isomer shift is against CaSnO₃ or SnO₂, from the density at the nucleus by a straight line that is fitted to the measured shifts of 27 sites. How well it ranks similar crystals hasn't been tested.", "Spin–orbit coupling is left out, which can move the gradients at and beside Sn. In our tests it moved some heavy elements' by next to nothing, and Bi's in Bi₂Se₃ by over half.", "The remaining notes are on the crystal's structure and ground state.", "The gap in r²SCAN+rVV10 is typically 20 to 30% too narrow, by our tests."], "structure": {"cell": {"a": 9.461, "c": 6.015}, "sites": [["Sr", "8c", 0.1014, 0.2993, 0], ["Sn", "2a", 0, 0, 0.4887], ["S", "2a", 0, 0, 0.0578], ["S", "8c", 0.0999, 0.3, 0.4983]], "relaxed_in": "r²SCAN+rVV10", "starting_structure": "a calculated one from the Alexandria database"}, "values": {"sites": {"Sn": {"isomer_shift_mm_per_s": 3.76, "quadrupole_splitting_mm_per_s": 1.36, "Vzz_1e21_V_per_m2": -16.4, "asymmetry": 0, "Vzz_axis": "along c (towards a neighbouring S)"}}}, "ground_state": {"method": "r²SCAN+rVV10", "program": "dft", "energy_above_hull_meV_per_atom": 24, "magnetic_order": "none"}, "notes_on_the_results": {"notes": ["By Löwdin's projections, Sn's valence shell holds 1.82 s and 1.61 p electrons, of which the p orbital along the axis of Vzz holds 0.61 electrons, and the two across it 0.50 each on average. These counts move charge from anions to cations, so they compare only between sites with like neighbours, and to about 0.03 electron. In our tests an imbalance of under 0.2 electron followed the gradient poorly. In a few test crystals an s electron was worth about +3.6 mm/s of shift, and a p electron −0.4."]}, "run_times": {"this_property": ["r²SCAN+rVV10 single point with electric field gradients (10 atoms, 160 k-points): 24 s on 4 vCPUs (AMD EPYC).", "r²SCAN+rVV10 single point (10 atoms, 160 k-points): 27 s on 4 vCPUs (AMD EPYC).", "Together these used 3.4 vCPU-minutes."]}}